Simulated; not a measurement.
{"formula": "NaCrSi2O6", "space_group": "C2/c", "property": "relaxed structure and ground state", "method": {"name": "revPBE+D3", "program": "dft", "in_general": "The crystal is relaxed with density functional theory in a plane-wave PAW code, using revPBE+D3, with spin. That is revPBE, a GGA functional, with the D3(BJ) correction for dispersion forces. DFT starts from a learned potential's guess (PET-MAD or PET-OMat) where that lies near the starting structure, and from the starting structure too where the guess goes far. A few collinear magnetic orders are tried wherever a moment survives, and the relaxation keeps the starting symmetry unless such an order lowers it. All this is at 0 K, for perfectly ordered crystals, without zero-point energy, spin–orbit coupling or a Hubbard U."}, "structure": {"cell": {"a": 9.622, "b": 8.71, "c": 5.27, "beta": 107.02}, "sites": [["Na", "4e", 0, 0.1973, 0.25], ["Cr", "4e", 0, 0.5918, 0.25], ["Si", "8f", 0.2076, 0.0927, 0.769], ["O", "8f", 0.1136, 0.4184, 0.1372], ["O", "8f", 0.1401, 0.2609, 0.6915], ["O", "8f", 0.1454, 0.0144, 0.9989]], "relaxed_in": "revPBE+D3", "starting_structure": "a measured one from the Crystallography Open Database", "before_relaxation": {"space_group": "C2/c", "cell": {"a": 9.572, "b": 8.709, "c": 5.268, "beta": 107.5}, "sites": [["Na", "4e", 0, 0.2001, 0.25], ["Cr", "4e", 0, 0.5923, 0.25], ["Si", "8f", 0.2074, 0.0918, 0.7657], ["O", "8f", 0.1137, 0.4216, 0.1366], ["O", "8f", 0.1395, 0.2589, 0.6967], ["O", "8f", 0.1471, 0.0095, 0.9908]]}}, "values": {"volume_Å3_per_atom": 10.56, "density_g_per_cm3": 3.57, "formation_energy_eV_per_atom": -2.433, "band_gap_eV": 2.24, "least_direct_gap_eV": 2.24, "magnetic_order": "antiferromagnetic", "net_spin_moment_μB_per_formula_unit": 0.0, "largest_atomic_spin_moment_μB": 2.36}, "measured": ["Measured at an unlisted temperature: a = 9.572 Å, b = 8.709 Å, c = 5.268 Å and β = 107.50° (Origlieri et al., American Mineralogist 88, 1025, 2003; COD 9003044). The relaxed volume is 0.8% larger. In the measured cell, the relaxed fractional coordinates put every atom within 0.07 Å of its measured place."], "notes_on_the_results": {"notes": ["Relaxed NaCrSi₂O₆: space group C2/c, 20 atoms in the primitive cell, 10.56 Å³ per atom, 3.57 g/cm³", "Neighbours: Na has 8 O at 2.37 to 2.71 Å. Cr has 6 O (2 at 1.95, 2 at 2.02 and 2 at 2.05 Å) [CrO₆ octahedron, angles 81 to 98°]. Si has 4 O (1 at 1.61, 2 at 1.65 and 1 at 1.66 Å) [SiO₄ tetrahedron, angles 106 to 116°]. O1 has 1 Si at 1.65 Å, 2 Cr at 2.02 and 2.05 Å and 1 Na at 2.37 Å. O2 has 1 Si at 1.61 Å, 1 Cr at 1.95 Å (Si–O–Cr 144°) and 1 Na at 2.39 Å. O3 has 2 Si at 1.65 and 1.66 Å (138° apart) and 2 Na at 2.45 and 2.71 Å. The shortest Na–Si distance is 3.02 Å, Cr–Cr 3.08 Å, Si–Si 3.09 Å, Cr–Si 3.19 Å and Na–Cr 3.21 Å.", "Formation energy: −2.433 eV per atom, from bcc Na (space group Im-3m), antiferromagnetic bcc Cr (space group Im-3m), Si (space group Fd-3m) and O₂ molecules.", "Magnetism: antiferromagnetic, with no net moment. Spins are opposed in all of the Cr–Cr pairs at 3.08 Å. The spins form alternating (001) layers, 2.5 Å apart. The moments within atomic spheres, whose radii are about 0.4 of each atom's shortest bond and so grow with it, are Cr ±2.36 μB.", "This is the lowest state found from 11 collinear starts. On the structure relaxed from parallel spins, rougher runs with fewer k-points give the states these energies in meV per Cr, by the share of Cr–Cr pairs that are opposed: this order (all at 3.10 Å and all at 5.49 Å), −2.8; all at 3.10 Å and half at 5.49 Å, −2.2; all at 3.10 Å and none at 5.49 Å, −1.7; half at 3.10 Å and half at 5.49 Å, −1.4; parallel, 0. With each relaxed and with the full k-points, this state lies 4.1 meV per Cr below parallel spins. The list leaves out further states, from −0.9 up.", "Band gap (revPBE+D3): 2.24 eV, direct, at a point near k = (0.05, 0, 0.39). The valence bands are as high at Γ, to within 0.01 eV. Here k is in the reciprocal axes of the conventional cell."]}, "run_times": {"this_calculation": ["revPBE+D3 single point, 9 runs: from 6 s (20 atoms, 30 k-points, light settings) to 29 s (40 atoms, 16 k-points, spin-polarised, light settings) on 4 vCPUs, summing to 1.8 min.", "revPBE+D3 single point, 8 runs (spin-polarised): from 4 s (40 atoms, 15 k-points, light settings) to 21 s (20 atoms, 175 k-points) on 16 vCPUs, summing to 80 s.", "revPBE+D3 relaxation, 2 runs (20 atoms, 45 k-points, spin-polarised): 10 s (7 steps) and 16 s (5 steps) on 16 vCPUs.", "revPBE+D3 single point with band energies, 3 runs (20 atoms, 175 k-points, spin-polarised): from 12 s (bands at 37 k-points) to 39 s (bands at 106 k-points) on 16 vCPUs, summing to 83 s.", "s-dftd3, D3 dispersion energies at several volumes (20 atoms): 2 s on 4 vCPUs (AMD EPYC).", "Together these used 58 vCPU-minutes."]}}